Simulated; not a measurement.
{"formula": "Mn4Si7", "space_group": "P-4c2", "property": "a calculation that gave no result", "of": {"calculation": "the phonons' Boltzmann equation", "settings": {"functional": "r2SCAN", "temperature": 300, "grain": 100}}, "method": {"name": "the phonons' Boltzmann equation, for the crystal as relaxed in r²SCAN", "program": "dft"}, "notes": ["The remaining notes are on the crystal's structure and ground state.", "A real form can lie above another if it is made at high pressure or temperature. DFT can also misrank two forms, as r²SCAN puts rutile above anatase, and hcp Co above bcc.", "In an intermetallic compound, boride, carbide or silicide of a transition metal, the gap in r²SCAN can be too wide as well as too narrow.", "r²SCAN can choose the wrong magnetic order, or give one to a crystal that really has none."], "structure": {"cell": {"a": 5.463, "c": 17.193}, "sites": [["Mn", "2a", 0, 0, 0.25], ["Mn", "2c", 0, 0, 0], ["Mn", "4h", 0.5, 0.5, 0.1303], ["Mn", "4i", 0, 0.5, 0.0651], ["Mn", "4i", 0, 0.5, 0.3086], ["Si", "4e", 0.3339, 0.3339, 0.25], ["Si", "8j", 0.1593, 0.3219, 0.6827], ["Si", "8j", 0.1561, 0.1977, 0.3868], ["Si", "8j", 0.2282, 0.3462, 0.9604]], "relaxed_in": "r²SCAN", "starting_structure": "a measured one from the Crystallography Open Database"}, "ground_state": {"method": "r²SCAN", "program": "dft", "energy_above_hull_meV_per_atom": 18, "magnetic_order": "ferrimagnetic"}, "notes_on_the_results": {"notes": ["The conductivity isn't settled, since in 1 of the first 2 pairs of displaced supercells the electrons settled with other magnetic moments than the crystal's at rest.", "The remaining notes are on the crystal's structure and ground state.", "The crystal lies 18 meV per atom above another structure of this formula, one from our own calculations in space group C2/m."]}, "run_times": {"this_calculation": ["Drawing of randomly displaced supercells: 4 s on 4 vCPUs (Intel Xeon).", "r²SCAN single point, 4 runs (spin-polarised): from 90 s (132 atoms, 6 k-points) to 4.8 min (220 atoms, 4 k-points) on 16 vCPUs (AMD EPYC), summing to 12 min.", "Together these used 3.2 vCPU-hours."]}}